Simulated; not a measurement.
{"formula": "La2RhPd3Al4", "space_group": "P-4m2", "property": "electric field gradients and quadrupole couplings", "method": {"name": "r²SCAN", "program": "our DFT code", "known_error": "In our tests on 74 crystals, 83 quadrupole couplings of various elements lay typically 10% from the measured ones, and within 25% four times in five, though small ones can be far off."}, "notes": ["The gradients are for atoms at rest. Vzz is the tensor's principal value of largest size. A coupling is the size of eQVzz/h, for the isotope's tabulated quadrupole moment Q (Stone, IAEA, INDC(NDS)-0833, 2021). A site's number counts its element's sites in the structure's order."], "caution": "Some of these results are doubtful; see the notes after them.", "values": {"sites": {"La": {"Vzz_1e21_V_per_m2": 2.74, "asymmetry": 0.47, "isotope": "139La", "quadrupole_coupling_size_MHz": 13.6, "highest_NQR_line_MHz": 2.86}, "Rh": {"Vzz_1e21_V_per_m2": 3.53, "asymmetry": 0.0}, "Pd1": {"Vzz_1e21_V_per_m2": 6.21, "asymmetry": 0.0, "isotope": "105Pd", "quadrupole_coupling_size_MHz": 99.1, "highest_NQR_line_MHz": 29.7}, "Pd2": {"Vzz_1e21_V_per_m2": 0.83, "asymmetry": 0.88, "isotope": "105Pd", "quadrupole_coupling_size_MHz": 13.2, "highest_NQR_line_MHz": 3.58}, "Al1": {"Vzz_1e21_V_per_m2": -0.29, "asymmetry": 0.0, "Vzz_axis": "along c", "isotope": "27Al", "quadrupole_coupling_size_MHz": 1.04, "highest_NQR_line_MHz": 0.313}, "Al2": {"Vzz_1e21_V_per_m2": -0.24, "asymmetry": 0.0, "Vzz_axis": "along c", "isotope": "27Al", "quadrupole_coupling_size_MHz": 0.841, "highest_NQR_line_MHz": 0.252}, "Al3": {"Vzz_1e21_V_per_m2": -0.96, "asymmetry": 0.63, "Vzz_axis": "along c (towards a neighbouring Pd)", "isotope": "27Al", "quadrupole_coupling_size_MHz": 3.39, "highest_NQR_line_MHz": 0.953}}}, "structure": {"cell": {"a": 4.35, "c": 10.263}, "sites": [["La", "2g", 0, 0.5, 0.2465], ["Rh", "1a", 0, 0, 0], ["Pd", "1b", 0.5, 0.5, 0], ["Pd", "2g", 0, 0.5, 0.6314], ["Al", "1c", 0.5, 0.5, 0.5], ["Al", "1d", 0, 0, 0.5], ["Al", "2g", 0, 0.5, 0.88]], "relaxed_in": "r²SCAN", "starting_structure": "a calculated one from the Alexandria database"}, "ground_state": {"method": "r²SCAN", "program": "our DFT code", "energy_above_hull_meV_per_atom": 37, "magnetic_order": "none"}, "notes_on_the_results": {"notes": ["By Löwdin's projections, Al1's p orbital along the axis of Vzz holds 0.76 electrons, and the two across it 0.72 each on average; Al2's p orbital along the axis of Vzz holds 0.75 electrons, and the two across it 0.72 each on average; Al3's p orbital along the axis of Vzz holds 0.79 electrons, and the two across it 0.71 each on average. These counts move charge from anions to cations, so they compare only between sites with like neighbours, and to about 0.03 electron. In our tests an imbalance of under 0.2 electron followed the gradient poorly.", "The gradient at Pd1 and Pd2 is what is left of large parts that cancel. In our repeats of gradients over 0.3 × 10²¹ V/m² that passed our other checks, our DFT code's and VASP's sizes differed by over a quarter at 3 of 36 sites of Pd and 12 of 55 of Pt.", "At La, Rh, Pd1 and Pd2, a coarser mesh of k-points may change the gradient by up to a quarter, or by 0.04 × 10²¹ V/m² where it is small.", "Where the asymmetry is near 1, Vzz's sign and axis say little."]}, "run_times": {"this_property": ["Our DFT code, r²SCAN single point with electric field gradients (10 atoms, 2,000 k-points): 27 s on 16 vCPUs (AMD EPYC).", "Our DFT code, r²SCAN single point with electric field gradients (10 atoms, 968 k-points): 23 s on 4 vCPUs (AMD EPYC).", "Our DFT code, r²SCAN single point (10 atoms, 432 k-points): 32 s on 4 vCPUs (AMD EPYC).", "Together these used 11 vCPU-minutes."]}}